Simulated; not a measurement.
{"material": "amorphous Sb₃₆Ge₁₉Te₂₈S₁₇", "nominal_atomic_percent": {"Ge": 19.0, "S": 17.0, "Sb": 36.0, "Te": 28.0}, "how_its_cells_were_made": "A learned potential (a NEP) cooled 6 melts of about 100 atoms (starting temperature 1200 K) at 0.7 K/ps, under 0.3 GPa, and another, PET-MAD, annealed them. VASP, in r²SCAN+rVV10 without spin, then relaxed each glass's atoms and volume at 0 K. The melts were cooled under a load, which was chosen to bring six trial glasses near their measured densities. So fast a quench leaves more disorder than a real glass has, and the composition may really crystallise or unmix.", "cell": "Number 1 of 6. One cell's values scatter about the glass's.", "atoms_in_the_cell": {"Ge": 19, "S": 17, "Sb": 36, "Te": 28}, "structure": {"method": "A learned potential's quench, last relaxed in r²SCAN+rVV10 by our DFT code.", "cubic_cell_side_angstrom": 14.652, "positions_angstrom": {"Ge": [[4.44, 3.76, 3.98], [12.51, 1.61, 6.98], [5.75, 3.58, 11.13], [3.86, 2.95, 14.61], [8.51, 6.83, 5.51], [2.98, 12.86, 13.41], [10.78, 1.14, 14.61], [12.01, 7.19, 11.81], [10.08, 0.74, 3.75], [0.26, 12.8, 5.24], [6.1, 11.4, 2.61], [0.61, 4.7, 7.79], [11.2, 1.4, 10.17], [8.78, 9.62, 7.83], [14.1, 1.31, 3.07], [1.78, 1.52, 14.3], [8.98, 7.26, 13.93], [11.27, 9.44, 12.45], [4.64, 14.03, 0.37]], "S": [[13.97, 3.91, 6.06], [9.04, 9.15, 12.71], [12.43, 14.16, 0.11], [6.22, 12.39, 0.53], [3.7, 11.29, 12.02], [7.11, 5.35, 11.17], [7.27, 8.22, 8.89], [10.5, 7.07, 10.13], [12.74, 1.06, 11.71], [6.05, 2.84, 9.02], [3.57, 4.09, 11.07], [4.73, 2.46, 2.03], [0.65, 3.44, 9.63], [9.54, 14.62, 1.66], [0.98, 11.79, 13.94], [11.57, 10.59, 10.54], [0.21, 3.02, 13.69]], "Sb": [[9.96, 10.5, 1.56], [0.56, 5.04, 0.35], [6.49, 6.48, 7.31], [0.35, 8.88, 2.89], [6.18, 11.28, 11.02], [6.25, 14.41, 4.01], [1.76, 9.46, 14.01], [5.12, 6.88, 3.05], [13.87, 8.3, 0.27], [0.72, 14.25, 1.37], [2.6, 11.14, 5.67], [2.99, 2.67, 9.18], [3.68, 7.67, 10.44], [8.77, 1.49, 11.25], [12.17, 13.42, 12.46], [11.13, 10.55, 4.18], [6.59, 6.1, 13.45], [8.6, 3.96, 1.72], [9.5, 4.6, 8.52], [5.3, 8.43, 5.51], [3.86, 13.79, 8.0], [14.54, 6.47, 11.23], [4.85, 9.84, 8.88], [7.15, 5.05, 3.95], [7.5, 0.8, 8.69], [10.64, 3.52, 3.7], [1.03, 2.6, 4.84], [9.12, 7.79, 1.92], [12.33, 10.67, 14.58], [13.92, 13.04, 9.02], [1.23, 9.06, 11.21], [11.27, 8.87, 8.66], [3.24, 13.96, 2.75], [12.71, 8.12, 4.52], [7.29, 1.31, 1.66], [8.49, 9.48, 5.14]], "Te": [[6.26, 8.88, 1.38], [8.19, 11.9, 8.77], [3.29, 5.53, 14.36], [4.96, 1.66, 5.66], [11.27, 14.11, 8.39], [2.37, 11.53, 8.78], [0.42, 0.47, 7.57], [9.18, 2.45, 6.77], [10.8, 6.18, 6.59], [12.51, 14.45, 4.55], [9.27, 13.69, 12.47], [5.15, 8.44, 12.74], [14.25, 6.98, 8.47], [2.5, 8.29, 6.04], [12.46, 2.8, 1.63], [8.68, 13.74, 5.27], [5.97, 1.99, 13.21], [13.59, 11.18, 6.91], [14.07, 11.54, 2.91], [12.05, 3.71, 9.36], [3.33, 11.14, 2.69], [11.78, 6.46, 2.49], [5.3, 12.1, 6.2], [1.68, 4.63, 3.0], [10.86, 5.48, 13.38], [3.11, 4.72, 7.12], [5.38, 13.98, 10.4], [1.89, 0.23, 12.04]]}}, "density": {"method": "The volume that VASP's r²SCAN+rVV10 gave after the learned potential's quench.", "known_error": "It was about 4% under the measured density in 32 chalcogenide glasses and films.", "g_per_cm3": 5.22}, "thermal_conductivity": {"method": "Calculated by the harmonic theory of Allen and Feldman, in r²SCAN+rVV10 without spin, by our plane-wave PAW DFT code. That relaxed the cell's atoms again at its volume, to 0.003 eV/Å, and found its force constants by perturbation theory, at 300 eV and Γ. They were interpolated to 4×4×4 wavevectors, with the long-ranged forces of the Born charges. A mode's diffusivity sums its couplings to the others by the heat flux, and we gave that sum's delta function a Gaussian's standard deviation of 0.36 meV, which is four spacings of the lower half of the modes. The modes have Bose–Einstein statistics, and the structure is frozen at every temperature. Anharmonicity, the long free paths of sound waves, any electrons' heat and a film's interfaces are left out.", "known_error": "It usually reads low, and it failed its check on changes. For about 35 chalcogenide glasses and films at room temperature, it gave a median of about 0.75 of the measured value, and 0.6 to 1.15 for eight in ten. Most bulk selenides read about 0.7, as did Ge₂Sb₂Te₅, the best-measured film, while one laboratory's films and two Te-rich glasses mostly read high. It followed the changes among bulk Ge–Ga–Se glasses, but among like tellurides it did worse than assuming none. Other temperatures are unchecked, and many such glasses soften or crystallise below 600 K.", "at_300_k_w_per_m_k": 0.136, "along_x_y_and_z_at_300_k_w_per_m_k": [0.145, 0.126, 0.137], "by_temperature_w_per_m_k": {"100 K": 0.127, "150 K": 0.132, "200 K": 0.135, "250 K": 0.136, "300 K": 0.136, "400 K": 0.137, "500 K": 0.137, "600 K": 0.138}}, "dielectric_response": {"method": "Perturbation theory in r²SCAN+rVV10 by our DFT code, on one shifted k-point, with the ions' part from the harmonic modes at Γ. One soft mode can dominate that part in a cell.", "known_error": "These weren't checked against measurements, and defect levels in a quenched cell's gap can inflate them. In 99 chalcogenide cells the electronic constant was a median 6% above that of a method in VASP, and the static one 9%. In this cell, the program warned that the k-points may be too few for this response.", "electronic_dielectric_constant": 16.4, "static_dielectric_constant": 33.0, "mean_born_charges_e": {"Ge": 2.19, "S": -2.51, "Sb": 1.41, "Te": -1.78}}, "run_times": ["r²SCAN+rVV10 relaxation, perturbation theory with a field and Allen–Feldman sums in our DFT code (100 atoms): 1,128 s on 16 vCPUs (AMD EPYC)."]}